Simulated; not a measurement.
{"material": "Pt(111) on ZnO(10−10) (wurtzite structure)", "family": "metal films on oxides and halides", "design": {"metal": "Pt(111)", "substrate": "ZnO(10-10)"}, "interface": "Pt(111) on ZnO(10−10) (wurtzite structure)", "metal_structure": "fcc", "model": "A clean film on a clean face, at 0 K. It is strained to a common cell with at least six of its atoms to a layer, and never to a smaller one or a multiple of that, even where the two lattices match, so it usually meets the face at many different sites. The work of adhesion is the work to part them, or twice the metal's surface energy if that is less. The contact angle follows from it by the Young–Dupré equation.", "method": "r²SCAN+rVV10 with PAW at 450 eV, in the DFT code. The learned potential PET-MAD searched for the face's reconstruction and the film's placing, and DFT relaxed the lowest that it found, with the ceramic's lower half held and the film's outer layers rigid. There is no dipole correction. Each material's crystal and surface energy, and an insulator's band edges, were calculated once beforehand, and aren't among this design's timed runs.", "check_against_measurements": {"summary": "The work of adhesion was compared with published wetting, mostly read at second hand (Harding 1970, Ogino 1973, Li 1992, Gladkikh 2015, and others). Nearly all is of liquid drops, whose works were divided by 0.78, the median ratio of the liquids' measured tensions to the calculated surface energies. On 46 pairs, changes were 0.73 J/m² off, against 0.84 for predicting none, but changes of substrate alone were no better than predicting none, and Fe, Co and Ni on silica came out about 1 J/m² too low. So the least change is supported only for a change of metal. A single contact angle, fitted to all pairs, does better, at 0.60. Pairs that reacted in the laboratory were left out, though some are allowed here, such as Ti on MgO. The angle was not scored, and the height and the barrier are unchecked. Three pairs that were found later, on Y₂O₃ and BaTiO₃, were missed by 0.4 to 0.6 J/m², and leave those figures nearly as they are. Only 16 of the listed crystals were compared, so the rest are unchecked, as are films of Sb, Bi and compounds.", "properties": {"work of adhesion": {"bar": "missed, with an error in a change of 0.73 J/m² where at most 0.45 was allowed, and 73% of signs right where 80% were needed", "least_change_taken_as_resolved": "0.8 J/m²"}}, "failed": {"a work of adhesion's change between two substrates": "an error in a change of 0.68 J/m², against a bar of 0.45 and 0.60 for predicting no change"}}, "warnings": ["A barrier below about 1 eV may be no barrier at all, since r²SCAN's Fermi level stops near its own conduction edge, which lies up to 0.8 eV below HSE06's."], "work_of_adhesion_J_per_m2": 1.65, "work_to_part_J_per_m2": 1.65, "work_to_part_before_sides_relax_J_per_m2": 2.17, "work_to_part_by_PET_MAD_J_per_m2": 1.16, "contact_angle_degrees": 102, "metal_surface_energy_J_per_m2": 2.1, "ceramic_surface_energy_mean_of_both_faces_J_per_m2": 1.3, "first_layer_above_highest_ceramic_atom_angstrom": 2.16, "first_layer_to_nearest_ceramic_atom": {"Pt–Zn": {"least_angstrom": 2.47, "mean_angstrom": 2.79}, "Pt–O": {"least_angstrom": 2.15, "mean_angstrom": 2.82}}, "area_angstrom2": 100.5, "film_principal_strains": [0.0112, -0.0068], "angle_as_laid_between_film_shortest_in_plane_bond_and_face_shortest_repeat_degrees": 21.9, "k_mesh": [3, 2, 1], "electron_barrier_with_HSE06_edges_eV": 0.77, "ceramic_HSE06_gap_on_its_mesh_eV": 2.56, "barrier_range_over_the_middle_atoms_eV": 0.48, "barrier_definition": "The bulk's HSE06 conduction edge, lined up on the electrostatic potential at the slab's middle atoms, less the slab's r²SCAN+rVV10 Fermi level. The range is the span of those atoms' line-ups. That span is between single sites of a thin, relaxed slab, and isn't the mean's error. In 101 test designs the innermost atoms alone moved the mean by at most about 0.25 eV.", "bulk_HSE06_and_r2SCAN_edges_seconds_on_16_CPUs": 14, "structure_relaxed_by_PET_MAD": {"cell_angstrom": [[6.45, 5.195, 0.0], [-6.45, 10.391, 0.0], [0.0, 0.0, 26.594]], "elements": ["Zn", "Zn", "Zn", "Zn", "Zn", "Zn", "O", "O", "O", "O", "O", "O", "Zn", "Zn", "Zn", "Zn", "Zn", "Zn", "O", "O", "O", "O", "O", "O", "Zn", "Zn", "Zn", "Zn", "Zn", "Zn", "O", "O", "O", "O", "O", "O", "Zn", "Zn", "Zn", "Zn", "Zn", "Zn", "O", "O", "O", "O", "O", "O", "Zn", "Zn", "Zn", "Zn", "Zn", "Zn", "O", "O", "O", "O", "O", "O", "Zn", "Zn", "Zn", "Zn", "Zn", "Zn", "O", "O", "O", "O", "O", "O", "Pt", "Pt", "Pt", "Pt", "Pt", "Pt", "Pt", "Pt", "Pt", "Pt", "Pt", "Pt", "Pt", "Pt", "Pt", "Pt", "Pt", "Pt", "Pt", "Pt", "Pt", "Pt", "Pt", "Pt", "Pt", "Pt", "Pt", "Pt", "Pt", "Pt", "Pt", "Pt", "Pt", "Pt", "Pt", "Pt", "Pt", "Pt", "Pt", "Pt", "Pt", "Pt", "Pt", "Pt", "Pt", "Pt", "Pt", "Pt", "Pt", "Pt", "Pt", "Pt", "Pt", "Pt", "Pt", "Pt", "Pt", "Pt", "Pt", "Pt"], "positions_angstrom": [[-0.003, 5.362, 5.77], [-0.003, 10.558, 5.77], [-3.228, 10.558, 5.77], [3.222, 5.362, 5.77], [-3.228, 5.362, 5.77], [-0.003, 0.166, 5.77], [0.0, 7.181, 5.5], [0.0, 12.377, 5.5], [-3.225, 12.377, 5.5], [3.226, 7.181, 5.5], [-3.225, 7.181, 5.5], [0.0, 1.986, 5.5], [-1.612, 7.779, 6.318], [-1.612, 12.974, 6.318], [1.614, 2.583, 6.318], [1.614, 7.779, 6.318], [1.614, 12.974, 6.318], [4.839, 7.779, 6.318], [-1.615, 9.746, 6.381], [4.835, 4.55, 6.381], [1.61, 4.55, 6.381], [1.61, 9.746, 6.381], [-4.84, 9.746, 6.381], [-1.615, 4.55, 6.381], [-1.613, 5.197, 8.28], [-1.613, 10.393, 8.28], [-4.838, 10.393, 8.28], [1.612, 5.197, 8.28], [1.612, 10.393, 8.28], [4.838, 5.197, 8.28], [-1.613, 7.169, 8.28], [-1.613, 12.364, 8.28], [1.612, 1.973, 8.28], [1.612, 7.169, 8.28], [1.612, 12.364, 8.28], [4.838, 7.169, 8.28], [-0.002, 7.795, 9.17], [0.0, 12.979, 9.183], [3.22, 2.569, 9.194], [3.222, 7.786, 9.167], [-3.223, 7.817, 9.174], [0.005, 2.599, 9.16], [0.007, 9.772, 9.215], [0.001, 14.963, 9.217], [3.236, 4.551, 9.18], [3.221, 9.762, 9.191], [-3.221, 9.795, 9.278], [-0.016, 4.567, 9.173], [-0.065, 5.17, 11.065], [0.077, 10.341, 11.119], [-3.195, 10.356, 11.234], [3.225, 5.177, 11.07], [3.155, 10.369, 11.066], [0.018, 15.617, 11.088], [-0.045, 7.133, 11.022], [-0.011, 12.312, 11.051], [-3.236, 12.323, 11.077], [3.259, 7.14, 11.029], [-3.217, 7.145, 11.038], [0.005, 1.989, 11.043], [-1.614, 7.707, 12.03], [-1.633, 12.993, 11.939], [1.612, 2.624, 12.021], [1.593, 7.507, 12.002], [-4.827, 7.682, 11.988], [-1.604, 2.646, 11.906], [-1.5, 9.726, 12.079], [4.851, 4.609, 12.02], [1.577, 4.542, 11.809], [1.655, 9.518, 11.978], [-4.886, 9.65, 12.003], [-1.696, 4.646, 12.037], [0.271, 20.015, 14.322], [-0.202, 22.782, 14.238], [3.618, 13.375, 14.309], [3.204, 16.27, 14.319], [2.803, 18.981, 14.332], [2.349, 21.762, 14.232], [1.903, 24.662, 14.11], [5.687, 15.179, 14.139], [5.371, 17.936, 14.351], [4.918, 20.706, 14.101], [-1.955, 18.248, 14.364], [-2.284, 21.006, 14.085], [7.905, 16.926, 14.255], [1.1, 14.585, 14.131], [0.634, 17.273, 14.259], [-0.382, 18.419, 16.607], [-0.811, 21.184, 16.566], [3.093, 11.772, 16.491], [2.632, 14.594, 16.577], [2.196, 17.373, 16.611], [1.775, 20.175, 16.608], [1.352, 22.94, 16.535], [5.21, 13.552, 16.58], [4.794, 16.327, 16.587], [4.36, 19.111, 16.605], [3.952, 21.85, 16.527], [-3.016, 19.464, 16.538], [7.307, 15.291, 16.481], [6.968, 18.079, 16.575], [0.054, 15.61, 16.48], [-0.948, 16.862, 18.828], [-1.378, 19.632, 18.828], [2.492, 10.281, 18.828], [2.062, 13.052, 18.828], [1.632, 15.822, 18.828], [1.202, 18.593, 18.828], [0.772, 21.364, 18.828], [4.642, 12.012, 18.828], [4.212, 14.783, 18.828], [3.782, 17.554, 18.828], [3.352, 20.325, 18.828], [2.922, 23.096, 18.828], [6.792, 13.744, 18.828], [6.362, 16.515, 18.828], [5.932, 19.286, 18.828], [0.198, 19.863, 21.094], [-0.232, 22.634, 21.094], [3.638, 13.282, 21.094], [3.208, 16.053, 21.094], [2.778, 18.824, 21.094], [2.348, 21.595, 21.094], [1.918, 24.366, 21.094], [5.789, 15.014, 21.094], [5.358, 17.785, 21.094], [4.928, 20.556, 21.094], [-1.952, 18.132, 21.094], [-2.382, 20.902, 21.094], [7.939, 16.746, 21.094], [1.058, 14.322, 21.094], [0.628, 17.092, 21.094]]}, "structure_relaxed_by_DFT": {"cell_angstrom": [[6.45, 5.195, 0.0], [-6.45, 10.391, 0.0], [0.0, 0.0, 26.594]], "elements": ["Zn", "Zn", "Zn", "Zn", "Zn", "Zn", "O", "O", "O", "O", "O", "O", "Zn", "Zn", "Zn", "Zn", "Zn", "Zn", "O", "O", "O", "O", "O", "O", "Zn", "Zn", "Zn", "Zn", "Zn", "Zn", "O", "O", "O", "O", "O", "O", "Zn", "Zn", "Zn", "Zn", "Zn", "Zn", "O", "O", "O", "O", "O", "O", "Zn", "Zn", "Zn", "Zn", "Zn", "Zn", "O", "O", "O", "O", "O", "O", "Zn", "Zn", "Zn", "Zn", "Zn", "Zn", "O", "O", "O", "O", "O", "O", "Pt", "Pt", "Pt", "Pt", "Pt", "Pt", "Pt", "Pt", "Pt", "Pt", "Pt", "Pt", "Pt", "Pt", "Pt", "Pt", "Pt", "Pt", "Pt", "Pt", "Pt", "Pt", "Pt", "Pt", "Pt", "Pt", "Pt", "Pt", "Pt", "Pt", "Pt", "Pt", "Pt", "Pt", "Pt", "Pt", "Pt", "Pt", "Pt", "Pt", "Pt", "Pt", "Pt", "Pt", "Pt", "Pt", "Pt", "Pt", "Pt", "Pt", "Pt", "Pt", "Pt", "Pt", "Pt", "Pt", "Pt", "Pt", "Pt", "Pt"], "positions_angstrom": [[-0.003, 5.362, 5.77], [-0.003, 10.558, 5.77], [-3.228, 10.558, 5.77], [3.222, 5.362, 5.77], [-3.228, 5.362, 5.77], [-0.003, 0.166, 5.77], [0.0, 7.181, 5.5], [0.0, 12.377, 5.5], [-3.225, 12.377, 5.5], [3.226, 7.181, 5.5], [-3.225, 7.181, 5.5], [0.0, 1.986, 5.5], [-1.612, 7.779, 6.318], [-1.612, 12.974, 6.318], [1.614, 2.583, 6.318], [1.614, 7.779, 6.318], [1.614, 12.974, 6.318], [4.839, 7.779, 6.318], [-1.615, 9.746, 6.381], [4.835, 4.55, 6.381], [1.61, 4.55, 6.381], [1.61, 9.746, 6.381], [-4.84, 9.746, 6.381], [-1.615, 4.55, 6.381], [-1.613, 5.197, 8.28], [-1.613, 10.393, 8.28], [-4.838, 10.393, 8.28], [1.612, 5.197, 8.28], [1.612, 10.393, 8.28], [4.838, 5.197, 8.28], [-1.613, 7.169, 8.28], [-1.613, 12.364, 8.28], [1.612, 1.973, 8.28], [1.612, 7.169, 8.28], [1.612, 12.364, 8.28], [4.838, 7.169, 8.28], [-0.001, 7.799, 9.166], [0.002, 12.98, 9.176], [3.22, 2.566, 9.194], [3.22, 7.786, 9.166], [-3.221, 7.814, 9.175], [0.006, 2.595, 9.157], [0.007, 9.771, 9.199], [0.0, 14.961, 9.203], [3.236, 4.545, 9.171], [3.219, 9.76, 9.178], [-3.222, 9.793, 9.27], [-0.017, 4.558, 9.146], [-0.086, 5.169, 11.031], [0.081, 10.333, 11.111], [-3.197, 10.343, 11.237], [3.208, 5.17, 11.066], [3.128, 10.367, 11.057], [0.014, 15.623, 11.077], [-0.053, 7.125, 11.0], [-0.012, 12.303, 11.026], [-3.246, 12.312, 11.067], [3.239, 7.131, 11.014], [-3.224, 7.138, 11.027], [-0.008, 1.991, 11.03], [-1.614, 7.683, 12.042], [-1.632, 12.995, 11.909], [1.6, 2.613, 12.018], [1.576, 7.47, 12.015], [-4.838, 7.675, 11.979], [-1.626, 2.655, 11.883], [-1.496, 9.7, 12.03], [4.844, 4.605, 11.983], [1.55, 4.529, 11.763], [1.648, 9.48, 11.955], [-4.902, 9.638, 11.973], [-1.71, 4.649, 11.986], [0.274, 19.977, 14.263], [-0.192, 22.768, 14.205], [3.607, 13.35, 14.278], [3.202, 16.213, 14.271], [2.81, 18.932, 14.27], [2.356, 21.741, 14.203], [1.944, 24.628, 14.089], [5.691, 15.136, 14.118], [5.365, 17.882, 14.306], [4.922, 20.653, 14.078], [-1.937, 18.202, 14.333], [-2.274, 20.981, 14.065], [7.91, 16.884, 14.223], [1.106, 14.516, 14.125], [0.639, 17.229, 14.222], [-0.366, 18.43, 16.529], [-0.808, 21.185, 16.489], [3.085, 11.778, 16.457], [2.636, 14.607, 16.508], [2.199, 17.383, 16.53], [1.788, 20.172, 16.522], [1.357, 22.946, 16.463], [5.216, 13.557, 16.49], [4.795, 16.331, 16.527], [4.362, 19.121, 16.513], [3.943, 21.85, 16.489], [-3.007, 19.472, 16.454], [7.312, 15.3, 16.424], [6.97, 18.105, 16.48], [0.044, 15.643, 16.435], [-0.944, 16.879, 18.734], [-1.374, 19.65, 18.734], [2.496, 10.298, 18.734], [2.066, 13.068, 18.734], [1.636, 15.84, 18.734], [1.206, 18.61, 18.734], [0.776, 21.381, 18.734], [4.646, 12.029, 18.734], [4.216, 14.8, 18.734], [3.786, 17.571, 18.734], [3.356, 20.342, 18.734], [2.926, 23.113, 18.734], [6.796, 13.761, 18.734], [6.366, 16.532, 18.734], [5.936, 19.303, 18.734], [0.203, 19.88, 21.001], [-0.228, 22.651, 21.001], [3.643, 13.3, 21.001], [3.213, 16.07, 21.001], [2.783, 18.841, 21.001], [2.353, 21.612, 21.001], [1.923, 24.383, 21.001], [5.793, 15.031, 21.001], [5.363, 17.802, 21.001], [4.933, 20.573, 21.001], [-1.948, 18.149, 21.001], [-2.378, 20.92, 21.001], [7.943, 16.763, 21.001], [1.063, 14.339, 21.001], [0.633, 17.11, 21.001]]}, "run_times": ["search of a film's placings with PET-MAD (132 atoms): 76 s on 16 vCPUs (AMD EPYC).", "r²SCAN+rVV10 relaxation of a slab, 5 runs (60 to 132 atoms): 60 to 318 s each on 16 vCPUs (AMD EPYC, Intel Xeon).", "r²SCAN+rVV10 levels of a slab (132 atoms): 121 s on 16 vCPUs (AMD EPYC)."]}